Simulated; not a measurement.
{"title": "A matched pair for the selective deposition of TaN: Ta(NMe₂)₅, with AcOH as the inhibitor, on Cu(111) and on SiO₂", "precursor": "Ta(NMe₂)₅ [pentakis(dimethylamido)tantalum]", "inhibitor": "AcOH [acetic acid]", "co-reactant": "NH₃ [ammonia]", "series": ["Selective deposition: each precursor, after AcOH [acetic acid], on two surfaces. The first is bare Cu(111), and the second is amorphous SiO₂ with 4.1 OH per nm²", "Selective deposition: Ta(NMe₂)₅ [pentakis(dimethylamido)tantalum], after each inhibitor, on two surfaces. The first is bare Cu(111), and the second is amorphous SiO₂ with 4.1 OH per nm²"], "method": "Plane-wave PAW DFT, on periodic slabs. Learned potentials quenched any glass and proposed the poses and paths, and r²SCAN+rVV10 refined the lowest, so it gives the structures, bond lengths and charges. The other functionals' energies are single points on those structures, with hybrids only where the slab has a gap. A lower pose or path may exist, and only a few sorts of first reaction were searched. On a layer those were up to three sorts at what is left of the surface, and one attack on the inhibitor.", "known_errors": "Such calculations failed our test of whether they predict a measured selectivity. A kinetic rule, which we fixed beforehand, turned their energies into a call of growth on one surface, on the other, or with no selectivity. It was right for 22 of 50 published cases (44%), where always saying “no selectivity” is right for 25. Of the 25 selective cases it got 6 and had 3 backwards, and it called 9 of the other 25 selective. Where all the functionals agreed it was right for 19 of 38. On 24 further cases it got 11, as does that same guess. This tests the slabs, the energies and that rule together, and says nothing of any one energy's accuracy. The simpler comparisons of rates that are given here weren't tested themselves, and neither they nor the methods' agreement should be read as a forecast of whether or where a film grows. Each surface is one small, ideal patch, which is taken to stay as it is. A rate is that of the most reactive site that was found, however scarce, so a face with few such sites can seem as reactive as one with many. Steps, grain boundaries, dirt, later reactions, the precursor's decomposition in the gas and the growth of nuclei are left out, so a ratio of first steps' rates isn't a film's selectivity. This method's transition states missed our check against measurements: r²SCAN+rVV10 put 18 of 19, mostly of small molecules on silicon and metals, lower against the gas than experiments do, and was off by 0.38 eV on average (76% of their mean size, or 3.7 decades in a rate at 250 °C), and rev-vdW-DF2 by 0.30 eV (59%). A second check judged r²SCAN+rVV10's mean errors by pass marks that we fixed beforehand. Its measurements are mostly of small molecules, and its desorptions mostly of weakly bound ones, near 200 K. The 55 free-energy barriers to desorption from metals were 22% off, mostly too high, which passes, but is no better than guessing one value for all (rev-vdW-DF2 was 30% off, mostly too low, and misses). Without Au and Ag r²SCAN+rVV10's error is 32%, which would miss. The 31 on bare oxides and graphite were 18% off, which passes (rev-vdW-DF2 was 29% off, and misses). The 20 prefactors of desorption were 1.5 decades off, mostly too high, which only just passes, but is no better than guessing one value for all. The 16 free-energy barriers to a first reaction on metals were 26% off, mostly too low, which misses (rev-vdW-DF2 was 26% off, mostly too low, and misses). The 14 free-energy barriers to a layer's decomposition on metals were 51% off, mostly too high, which misses, and is no better than guessing one value for all (rev-vdW-DF2 was 50% off, and misses). The worst was four times too high, in a perfect layer that left its fragments no free site, and 3 more layers gave no value. The 10 chances that a precursor reacts at a collision were 4.2 decades off, too high in 8, which misses, and is no better than guessing one value for all (rev-vdW-DF2 was 4.0 decades off, too high in 8, and misses). About half of those references are our estimates from the dose that saturates a face, whereas the calculation is for its best site. The 12 chances that H₂ or CH₄ reacts at a collision with a metal were 1.6 decades off, too high in 12, which passes (rev-vdW-DF2 was 1.0 decades off, too high in 10, and passes). The 43 full layers' densities were 27% off, which misses. On metals the outcome was right for 42 of 43 molecules that react on heating, and 18 of 27 that leave whole, which misses. Another 5 of its slowest cases hadn't ended. No rate was checked for a precursor of Mo, Ru or Hf, on a native oxide, or for any precursor on a layer. The SiO₂ slab isn't in its lowest form. The values here count from the slab as it was prepared, unless they say otherwise.", "definitions": "Energies are electronic ones, in eV, with no zero-point term. A binding energy, a top and a reaction energy count from the surface and the molecule apart, and are negative where they lie lower. A reaction's top is its highest saddle, or what stands in for one, and its products may lie higher still. Its barrier is that top above the whole molecule's bound state, as it's given. No barrier was searched between that state and the gas or a path's start, so the desorption barrier is taken as the binding's size. A reaction's values are those of the site where its path was followed, and its product may lie lower at another. A table of the fastest reaction's rates takes each method's own fastest at each temperature. But on a layer each reaction's way in from the gas was followed too, and gives the top where it's the harder step. A layer's loss counts from the intact layer, with any co-reactant apart. It's that of one of the better-held molecules, so a weaker one may go sooner, and the last ones later. A method that has no value for it is given r²SCAN+rVV10's in the fates. Those and the uptakes are a freshly dosed layer's, before any co-reactant. A star marks what is bound to the surface, and ·H a molecule or ligand that has taken up a hydrogen.", "rates": {"about": "Rates are by transition-state theory, from each named method's energies on r²SCAN+rVV10's structures, with a value for each temperature. The spread is the range of the methods' logarithms. rev-vdW-DF2 and optB88-vdW are close kin, so their agreement shows little. Gases are ideal, with their translation, rigid rotation, symmetry number and spin. Calculated vibrations are r²SCAN+rVV10's harmonic ones, of the whole molecule and of the surface's light atoms that it engages. A small imaginary one counts as real, and any under 50 cm⁻¹ is raised to that. Estimated vibrations come from a rule of ours, which turns a gas's rigid motions into soft vibrations and is fitted to calculated ones, so their prefactors are only typical ones. On 919 calculated states, most of them outside that fit, it misses the free energy's thermal part by 12% on average (about 13-fold in a rate at 280 °C), and by far more with bulky ligands, so it's shifted to match a like calculated state where there is one. For a bulky precursor that is bonded or reacting on an insulator's layer, that shift instead comes from fits of ours to how tightly its structure is held, made on about 4,000 calculated states. With each face left out in turn, they miss those states' thermal part by 5% on average (about threefold in a rate at 250 °C). They're less sure in the most crowded states, and at a top that is no saddle. On a conductor's layer the same fits are used, and are less sure, since they were made on insulators. They're corrected there by half of their mean miss on the clean face, for that precursor or else for others. Every site is taken to cover 0.2 nm², to match the calculated one, to ignore its neighbours and to trap each molecule that strikes it while it's empty. Desorption follows from that by detailed balance. “At once” marks a constant over kT/h, about 10¹³ s⁻¹, where this theory fails and no spread is given. A reaction's rate is how fast an unreacted site is converted for good, if that were its only reaction. A product can fall back until its by-product leaves, or until a further step uses it up, which is assumed to take a second. Only the time that a site spends unreacted is counted, so a rate can exceed that step's. A layer's group that leaves as a molecule counts as lost only once it's in the gas. An H atom that splits off an arriving molecule on a metal is assumed not to return. The rate includes the wait for a molecule, so it can't exceed the collisions, and methods that all reach that limit may still differ on the barrier. Tunnelling, other conformers and a weakly bound molecule's free gliding are left out, so the spread isn't the whole error. These are single steps on an ideal face, and not rates of growth.", "celsius": [150, 250, 350], "pressures_Pa": {"precursor": 10, "inhibitor": 100, "co-reactant": 100}}, "surfaces": {"Cu(111)": {"is": "bare Cu(111)", "work_function_eV": {"r²SCAN+rVV10": 4.93}}, "SiO₂": {"is": "amorphous SiO₂ with 4.1 OH per nm²", "note": "This is one patch of 1.5 nm² of one glass, whose sites differ from each other and from other patches'. It has strained small rings, and hollows about 5 Å deep.", "slab's_band_edges_from_the_vacuum_eV": {"r²SCAN+rVV10": {"highest_filled": -8.15, "lowest_empty": -1.93}, "HSE06-D3(BJ)": {"highest_filled": -9.09, "lowest_empty": -1.75}}}}, "precursor_on_the_clean_surfaces": {"Cu(111)": {"cell": "0.88 nm², 64 atoms before the gas, 4×4 k-points and 510 eV", "doubts": ["Some of these results are doubtful; see the notes after them."], "whole_molecule": {"held_by": "no bond or hydrogen bond, going by distances", "shortest_distances_Å": {"its H to the face's Cu": 2.33}, "bader_charge_of_the_bound_molecule_e": 0.0, "binding_energy_eV": {"r²SCAN+rVV10": -1.32, "rev-vdW-DF2": -1.03, "optB88-vdW": -1.34, "spread": "0.31 eV (23%)"}, "vibrations": "calculated", "desorption": {"log10_prefactor_per_second_at_250_C": 18.3, "log10_rate_constant_per_second": {"r²SCAN+rVV10": [2.8, 5.8, 7.8], "rev-vdW-DF2": [6.3, 8.6, 10.1], "optB88-vdW": [2.6, 5.6, 7.6], "spread": [3.7, 3.0, 2.5]}}}, "fastest_reaction_by_r²SCAN+rVV10_at_250_C": {"equation": "Ta(NMe₂)₅ → C₁₀H₂₉N₅Ta* + H*, by C–H scission", "doubts": ["Some of these results are doubtful; see the notes after them."], "sort": "scission of one of its C–H bonds", "lengths_at_its_top_Å": {"C–H, parting": 1.8}, "bader_charge_of_the_gas's_atoms_at_its_end_e": -0.24, "reaction_energy_eV": {"r²SCAN+rVV10": -0.87, "rev-vdW-DF2": -0.47, "optB88-vdW": -0.72, "spread": "0.40 eV (46%)"}, "vibrations": "calculated", "log10_prefactor_per_second_at_250_C": 12.7, "notes_on_the_results": {"doubts": ["By r²SCAN+rVV10 at 250 °C its H could return within a second, so its rate holds only if that H is carried off.", "On its path the molecule comes near its periodic image, so the values include that contact."]}}, "other_reactions": [{"equation": "Ta(NMe₂)₅ → Ta(NMe₂)₄* + NMe₂*", "doubts": ["Some of these results are doubtful; see the notes after them."], "r²SCAN+rVV10": {"reaction_energy_eV": -0.8}, "notes_on_the_results": {"doubts": ["At 250 °C its product mostly falls back.", "On its path the molecule comes near its periodic image, so the values include that contact."]}}], "notes_on_the_results": {"doubts": ["The bound molecule comes within 2.6 Å of its periodic image, so its energy includes that contact."]}}, "SiO₂": {"cell": "1.45 nm², 101 atoms before the gas, 1×1 k-points and 540 eV", "whole_molecule": {"held_by": "2 hydrogen bonds between its N and the face's H", "shortest_distances_Å": {"its N to the face's H": 1.66}, "its_most_stretched_bond": "Ta–N, by 6%", "bader_charge_of_the_bound_molecule_e": 0.17, "binding_energy_eV": {"r²SCAN+rVV10": -1.24, "rev-vdW-DF2": -1.12, "optB88-vdW": -1.49, "HSE06-D3(BJ)": -1.28, "ωB97M-V": -1.2, "spread": "0.37 eV (30%)"}, "vibrations": "calculated", "desorption": {"log10_prefactor_per_second_at_250_C": 19.8, "log10_rate_constant_per_second": {"r²SCAN+rVV10": [5.8, 8.5, 10.3], "rev-vdW-DF2": [7.3, 9.7, 11.3], "optB88-vdW": [2.9, 6.1, 8.3], "HSE06-D3(BJ)": [5.3, 8.1, 10.0], "ωB97M-V": [6.3, 8.9, 10.6], "spread": [4.4, 3.6, 3.0]}}}, "fastest_reaction_by_r²SCAN+rVV10_at_250_C": {"equation": "O–H* + Ta(NMe₂)₅ → O–Ta(NMe₂)₄* + HNMe₂", "doubts": ["Some of these results are doubtful; see the notes after them."], "sort": "exchange of its NMe₂ with the face's O–H", "lengths_at_its_top_Å": {"O–H, parting": 1.13, "H–N, forming": 1.36, "Ta–O, forming": 3.22}, "reaction_energy_with_the_by_product_in_the_gas_eV": {"r²SCAN+rVV10": -1.57, "rev-vdW-DF2": -1.45, "optB88-vdW": -1.75, "HSE06-D3(BJ)": -1.73, "ωB97M-V": -1.64, "spread": "0.30 eV (19%)"}, "vibrations": "calculated", "log10_prefactor_per_second_at_250_C": 12.9, "notes_on_the_results": {"doubts": ["Another proposed path, which might be lower, came to nothing in DFT."]}}}}, "inhibitor_on_the_clean_surfaces": {"Cu(111)": {"cell": "0.88 nm², 64 atoms before the gas, 4×4 k-points and 540 eV", "whole_molecule": {"held_by": "1 bond between its O and the face's Cu", "shortest_distances_Å": {"its O to the face's Cu": 2.08}, "bader_charge_of_the_bound_molecule_e": -0.03, "binding_energy_eV": {"r²SCAN+rVV10": -0.67, "rev-vdW-DF2": -0.47, "optB88-vdW": -0.52, "spread": "0.20 eV (30%)"}, "vibrations": "calculated", "desorption": {"log10_prefactor_per_second_at_250_C": 16.1, "log10_rate_constant_per_second": {"r²SCAN+rVV10": [9.0, 10.4, 11.3], "rev-vdW-DF2": [11.4, 12.3, 12.9], "optB88-vdW": [10.8, 11.8, 12.5], "spread": [2.4, 1.9, 1.6]}}}, "fastest_reaction_by_r²SCAN+rVV10_at_250_C": {"equation": "AcOH → OAc* + H*, by O–H scission", "doubts": ["Some of these results are doubtful; see the notes after them."], "sort": "scission of its O–H bond", "lengths_at_its_top_Å": {"O–H, parting": 1.51}, "bader_charge_of_the_gas's_atoms_at_its_end_e": -0.95, "reaction_energy_eV": {"r²SCAN+rVV10": -1.16, "rev-vdW-DF2": -0.72, "optB88-vdW": -0.79, "spread": "0.44 eV (38%)"}, "vibrations": "calculated", "log10_prefactor_per_second_at_250_C": 13.1, "notes_on_the_results": {"doubts": ["By r²SCAN+rVV10 at 250 °C its H could return within a second, so its rate holds only if that H is carried off."]}}, "other_reactions": [{"equation": "AcOH → C₂H₃O₂* + H*, by C–H scission", "r²SCAN+rVV10": {"reaction_energy_eV": -0.23}}]}, "SiO₂": {"cell": "1.45 nm², 101 atoms before the gas, 1×1 k-points and 540 eV", "whole_molecule": {"held_by": "2 hydrogen bonds between its O and the face's H and 1 hydrogen bond between its H and the face's O", "shortest_distances_Å": {"its O to the face's H": 1.74, "its H to the face's O": 1.82}, "bader_charge_of_the_bound_molecule_e": 0.03, "binding_energy_eV": {"r²SCAN+rVV10": -1.1, "rev-vdW-DF2": -1.05, "optB88-vdW": -1.18, "HSE06-D3(BJ)": -1.12, "ωB97M-V": -1.06, "spread": "0.13 eV (12%)"}, "vibrations": "calculated", "desorption": {"log10_prefactor_per_second_at_250_C": 17.8, "log10_rate_constant_per_second": {"r²SCAN+rVV10": [5.9, 8.2, 9.7], "rev-vdW-DF2": [6.5, 8.7, 10.1], "optB88-vdW": [4.9, 7.4, 9.0], "HSE06-D3(BJ)": [5.7, 8.0, 9.6], "ωB97M-V": [6.4, 8.6, 10.0], "spread": [1.6, 1.3, 1.1]}}}, "fastest_reaction_by_r²SCAN+rVV10_at_250_C": {"equation": "OH* + AcOH → OAc* + H₂O", "sort": "condensation of its O–H with the face's O–H group", "lengths_at_its_top_Å": {"O–H, parting": 1.17, "Si–O, parting": 1.78, "H–O, forming": 1.22, "Si–O, forming": 1.84}, "reaction_energy_with_the_by_product_in_the_gas_eV": {"r²SCAN+rVV10": 0.02, "rev-vdW-DF2": 0.08, "optB88-vdW": -0.01, "HSE06-D3(BJ)": 0.03, "ωB97M-V": -0.02, "spread": "0.10 eV"}, "the_same_with_the_product_settled_to_a_lower_form_which_the_rates_do_not_use_eV": {"r²SCAN+rVV10": -0.14, "rev-vdW-DF2": -0.14, "optB88-vdW": -0.2, "HSE06-D3(BJ)": -0.17, "ωB97M-V": -0.16, "spread": "0.06 eV (43%)"}, "desorption_barrier_of_the_by_product_eV": {"r²SCAN+rVV10": 0.55, "rev-vdW-DF2": 0.53, "optB88-vdW": 0.59, "HSE06-D3(BJ)": 0.54, "ωB97M-V": 0.48, "spread": "0.11 eV (20%)"}, "vibrations": "calculated", "log10_prefactor_per_second_at_250_C": 12.2}, "other_reactions": [{"equation": "AcOH → OAc* + H*, by O–H scission, opening one of the face's Si–O bonds", "doubts": ["Its top is the highest structure on the lowest way through all that DFT's search calculated, and may be no true saddle.", "Some of these results are doubtful; see the notes after them."], "r²SCAN+rVV10": {"reaction_energy_eV": -0.92}, "notes_on_the_results": {"doubts": ["At 250 °C its product mostly falls back.", "Its top has no imaginary vibration among the atoms that were moved, so it's very flat, or needs more of the face to move."]}}]}}, "inhibitor_layers": {"Cu(111)": {"form": "a layer of C₂H₃O₂ from AcOH, held by O–Cu bonds (AcOH → C₂H₃O₂* + ½ H₂)", "molecules_in_the_cell": 10, "molecules_per_nm2": 6.7, "height_Å": 4.5, "bonds_to_the_face": {"O–Cu": {"for_each_molecule": 2.2, "mean_Å": 2.01}}, "share_of_the_face_hidden_from_above": 0.97, "widest_opening_from_above_Å": 0.6, "widest_opening_with_one_missing_Å": 2.1, "energy_of_adding_the_first_eV": {"r²SCAN+rVV10": -0.81, "rev-vdW-DF2": -0.52, "optB88-vdW": -0.62, "spread": "0.29 eV (36%)"}, "loss_by_heat": {"equation": "C₂H₃O₂* → C₂H₃O* + O*", "doubts": ["An acid's layer on a metal may also decompose by C–H scission, which wasn't searched, and so may go far sooner than this.", "Some of these results are doubtful; see the notes after them."], "reaction_energy_eV": {"r²SCAN+rVV10": 2.23, "rev-vdW-DF2": 2.28, "optB88-vdW": 2.32, "spread": "0.09 eV (4%)"}, "vibrations": "calculated and estimated", "log10_rate_of_crossing_its_top_per_molecule_per_second": {"r²SCAN+rVV10": [-14.0, -8.8, -5.3], "rev-vdW-DF2": [-14.0, -8.8, -5.3], "optB88-vdW": [-14.5, -9.2, -5.6], "spread": [0.5, 0.4, 0.3]}, "notes_on_the_results": {"doubts": ["By r²SCAN+rVV10 at 250 °C its product mostly falls back, so its rate of crossing is an upper limit on its decomposing by this path.", "In C₂H₃O₂* → C₂H₃O* + O* nothing was followed to the gas. Its products lie where the path ended, which may be far above their lowest places. So the molecule may decompose nearly as fast as it crosses that top.", "At the top of C₂H₃O₂* → CH₃* + CO₂ one of the face's Cu atoms is pulled 3.0 Å out of it. The top's energy includes that, so it isn't the reaction's on a flat face."]}}, "loss_by_NH₃": {"equation": "C₂H₃O₂* + NH₃ → AcOH + NH₂*", "doubts": ["Some of these results are doubtful; see the notes after them."], "reaction_energy_with_the_by_product_in_the_gas_eV": {"r²SCAN+rVV10": 0.95, "rev-vdW-DF2": 0.78, "optB88-vdW": 0.94, "spread": "0.17 eV (18%)"}, "the_same_with_the_product_settled_to_a_lower_form_which_the_rates_do_not_use_eV": {"r²SCAN+rVV10": 0.74, "rev-vdW-DF2": 0.56, "optB88-vdW": 0.73, "spread": "0.18 eV (24%)"}, "vibrations": "calculated", "notes_on_the_results": {"doubts": ["This is of NH₃'s binding. The face has rearranged under the bound molecule, in that 2 of its Cu–O bonds parted. The binding includes that, and no barrier to it was searched for."]}}}, "SiO₂": {"form": "a layer of C₂H₃O₂ from AcOH, held by O–Si bonds, in place of some of the face's OH (AcOH + OH* → C₂H₃O₂* + H₂O)", "molecules_in_the_cell": 5, "molecules_per_nm2": 3.4, "height_Å": 2.2, "bonds_to_the_face": {"O–Si": {"for_each_molecule": 1.0, "mean_Å": 1.65}}, "hydrogen_bonds": {"the face's O–H to its O": {"for_each_molecule": 0.2, "mean_Å": 1.73}}, "share_of_the_face_hidden_from_above": 0.6, "widest_opening_from_above_Å": 4.5, "widest_opening_with_one_missing_Å": 7.0, "face's_protons_left_in_the_cell": {"O–H": 1}, "energy_of_adding_the_first_eV": {"r²SCAN+rVV10": -0.14, "rev-vdW-DF2": -0.14, "optB88-vdW": -0.2, "HSE06-D3(BJ)": -0.17, "ωB97M-V": -0.16, "spread": "0.06 eV (43%)"}, "loss_by_heat": {"equation": "C₂H₃O₂* + H* → AcOH", "doubts": ["Some of these results are doubtful; see the notes after them."], "reaction_energy_with_the_by_product_in_the_gas_eV": {"r²SCAN+rVV10": 1.58, "rev-vdW-DF2": 1.35, "optB88-vdW": 1.54, "HSE06-D3(BJ)": 1.57, "ωB97M-V": 1.6, "spread": "0.25 eV (16%)"}, "vibrations": "calculated", "log10_rate_per_molecule_per_second": {"r²SCAN+rVV10": [0.2, 3.3, 5.2], "rev-vdW-DF2": [2.6, 4.8, 6.3], "optB88-vdW": [0.8, 3.9, 5.8], "HSE06-D3(BJ)": [0.0, 2.8, 4.6], "ωB97M-V": [0.0, 3.3, 5.2], "spread": [2.6, 2.0, 1.7]}, "notes_on_the_results": {"doubts": ["The step C₂H₃O₂* + H* → AcOH uses up a cell's 1 remaining acidic H, so by itself it can take at most 1 of its 5 molecules, and only thins the layer.", "The layer is crowded, in that its weakest molecule gains 0.3 eV less than a lone one in r²SCAN+rVV10. Any one molecule's loss can relieve that, so a fast loss may only thin the layer."]}}, "loss_by_NH₃": {"equation": "C₂H₃O₂* + NH₃ → AcOH + NH₂*", "doubts": ["Some of these results are doubtful; see the notes after them."], "reaction_energy_with_the_by_product_in_the_gas_eV": {"r²SCAN+rVV10": 0.49, "rev-vdW-DF2": 0.46, "optB88-vdW": 0.58, "HSE06-D3(BJ)": 0.49, "ωB97M-V": 0.52, "spread": "0.12 eV (24%)"}, "vibrations": "calculated", "notes_on_the_results": {"doubts": ["A stretch of its way has no located saddle, and a higher one may lie there.", "The layer is crowded, in that its weakest molecule gains 0.3 eV less than a lone one in r²SCAN+rVV10. Any one molecule's loss can relieve that, so a fast loss may only thin the layer."]}}}}, "precursor_on_a_full_layer": {"Cu(111)": {"cell": "1.48 nm², with 178 atoms in the slab and its layer, 2×2 k-points and a cutoff of 540 eV", "not_searched": ["The products of an attack at the O that anchors the inhibitor, with a ligand going to the face's Cu didn't keep their bonds as DFT relaxed them."], "whole_molecule": {"held_by": "no bond or hydrogen bond, going by distances", "shortest_distances_Å": {"its H to an inhibitor's H": 2.29}, "height_of_its_Ta_above_the_undisturbed_layer's_highest_heavy_atom_Å": 4.5, "bader_charge_of_the_bound_molecule_e": 0.0, "binding_energy_eV": {"r²SCAN+rVV10": -0.6, "rev-vdW-DF2": -0.5, "optB88-vdW": -0.78, "spread": "0.28 eV (47%)"}, "vibrations": "estimated", "desorption": {"log10_rate_constant_per_second": {"r²SCAN+rVV10": ["at once", "at once", "at once"], "rev-vdW-DF2": ["at once", "at once", "at once"], "optB88-vdW": [11.7, "at once", "at once"]}}}, "fastest_reaction_by_r²SCAN+rVV10_at_250_C": {"equation": "Ta(NMe₂)₅ → C₁₀H₂₉N₅Ta* + H*, by C–H scission", "doubts": ["Its way in between the inhibitors wasn't followed all the way from the gas, and may have a higher point.", "Some of these results are doubtful; see the notes after them."], "sort": "scission of one of its C–H bonds", "lengths_at_its_top_Å": {"C–H, parting": 1.82}, "vibrations": "estimated", "log10_prefactor_per_second_at_250_C": 11.9, "notes_on_the_results": {"doubts": ["By r²SCAN+rVV10 at 250 °C its H could return within a second, so its rate holds only if that H is carried off.", "Its product has a TaC₁₀H₂₉N₅ with no bond to the face or the layer. Whether that would stay wasn't calculated.", "The search moved inhibitors by up to 2.2 Å across the face, and the energies include that. No barrier to those moves was calculated, so the layer may block more than this shows."]}}}, "SiO₂": {"note": "These take the layer as given, though r²SCAN+rVV10 doesn't show it to stay at 150 or 250 or 350 °C.", "cell": "1.45 nm², with 126 atoms in the slab and its layer, 1×1 k-points and a cutoff of 540 eV", "whole_molecule": {"held_by": "bonding of its Ta to an inhibitor's O", "shortest_distances_Å": {"its Ta to an inhibitor's O": 2.48}, "height_of_its_Ta_above_the_undisturbed_layer's_highest_heavy_atom_Å": 1.0, "bader_charge_of_the_bound_molecule_e": 0.01, "binding_energy_eV": {"r²SCAN+rVV10": -0.79, "rev-vdW-DF2": -0.59, "optB88-vdW": -1.04, "HSE06-D3(BJ)": -0.7, "ωB97M-V": -0.9, "spread": "0.45 eV (57%)"}, "vibrations": "estimated", "desorption": {"log10_rate_constant_per_second": {"r²SCAN+rVV10": [11.6, "at once", "at once"], "rev-vdW-DF2": ["at once", "at once", "at once"], "optB88-vdW": [8.6, 10.7, 12.2], "HSE06-D3(BJ)": [12.7, "at once", "at once"], "ωB97M-V": [10.2, 12.1, "at once"]}}}, "fastest_reaction_by_r²SCAN+rVV10_at_250_C": {"equation": "O–H* + Ta(NMe₂)₅ → O–Ta(NMe₂)₄* + HNMe₂", "sort": "exchange of its NMe₂ with the face's O–H", "lengths_at_its_top_Å": {"O–H, parting": 2.17, "H–N, forming": 1.01, "Ta–O, forming": 2.58}, "reaction_energy_with_the_by_product_in_the_gas_eV": {"r²SCAN+rVV10": -0.19, "rev-vdW-DF2": 0.06, "optB88-vdW": -0.35, "HSE06-D3(BJ)": -0.03, "ωB97M-V": -0.35, "spread": "0.41 eV (216%)"}, "vibrations": "calculated and estimated", "log10_prefactor_per_second_at_250_C": 11.0, "notes_on_the_results": {"doubts": ["In DFT its products didn't keep the equation's bonds while they lay together on the surface, so only their energy apart is given."]}}}}, "precursor_on_a_layer_with_one_molecule_missing": {"Cu(111)": {"cell": "1.48 nm², with 171 atoms in the slab and its layer, 2×2 k-points and a cutoff of 540 eV", "whole_molecule": {"held_by": "no bond or hydrogen bond, going by distances", "shortest_distances_Å": {"its H to an inhibitor's H": 2.06}, "height_of_its_Ta_above_the_undisturbed_layer's_highest_heavy_atom_Å": 3.0, "bader_charge_of_the_bound_molecule_e": 0.01, "binding_energy_eV": {"r²SCAN+rVV10": -0.86, "rev-vdW-DF2": -0.65, "optB88-vdW": -1.04, "spread": "0.39 eV (45%)"}, "vibrations": "estimated", "desorption": {"log10_prefactor_per_second_at_250_C": 19.6, "log10_rate_constant_per_second": {"r²SCAN+rVV10": [10.7, 12.4, "at once"], "rev-vdW-DF2": ["at once", "at once", "at once"], "optB88-vdW": [8.5, 10.7, 12.1]}}}, "fastest_reaction_by_r²SCAN+rVV10_at_250_C": {"equation": "Ta(NMe₂)₅ → C₁₀H₂₉N₅Ta* + H*, by C–H scission", "doubts": ["Some of these results are doubtful; see the notes after them."], "sort": "scission of one of its C–H bonds", "lengths_at_its_top_Å": {"C–H, parting": 1.8}, "vibrations": "estimated", "log10_prefactor_per_second_at_250_C": 12.2, "notes_on_the_results": {"doubts": ["The search moved inhibitors by up to 2.4 Å across the face, and the energies include that. No barrier to those moves was calculated, so the layer may block more than this shows."]}}, "other_reactions": [{"equation": "Ta(NMe₂)₅ → Ta(NMe₂)₄* + NMe₂*", "doubts": ["Some of these results are doubtful; see the notes after them."], "notes_on_the_results": {"doubts": ["It rises to its products, with no saddle.", "At 250 °C its product mostly falls back.", "The search moved inhibitors by up to 2.7 Å across the face, and the energies include that. No barrier to those moves was calculated, so the layer may block more than this shows.", "The search drew one of the face's own Cu atoms 5.6 Å up, and the energies include that. No barrier to that was calculated.", "The search drew one of the face's own Cu atoms 5.7 Å up in the products, and the energies include that. No barrier to that was calculated."]}}]}, "SiO₂": {"note": "These take the layer as given, though r²SCAN+rVV10 doesn't show it to stay at 150 or 250 or 350 °C.", "cell": "1.45 nm², with 121 atoms in the slab and its layer, 1×1 k-points and a cutoff of 540 eV", "whole_molecule": {"held_by": "no bond or hydrogen bond, going by distances", "shortest_distances_Å": {"its H to the face's Si": 2.98}, "height_of_its_Ta_above_the_undisturbed_layer's_highest_heavy_atom_Å": 0.9, "bader_charge_of_the_bound_molecule_e": 0.03, "binding_energy_eV": {"r²SCAN+rVV10": -0.81, "rev-vdW-DF2": -0.72, "optB88-vdW": -1.13, "HSE06-D3(BJ)": -0.89, "ωB97M-V": -0.9, "spread": "0.41 eV (51%)"}, "vibrations": "estimated", "desorption": {"log10_prefactor_per_second_at_250_C": 19.6, "log10_rate_constant_per_second": {"r²SCAN+rVV10": [11.3, 12.9, "at once"], "rev-vdW-DF2": [12.4, "at once", "at once"], "optB88-vdW": [7.5, 9.9, 11.4], "HSE06-D3(BJ)": [10.4, 12.2, "at once"], "ωB97M-V": [10.2, 12.0, "at once"], "spread": [4.9, null, null]}}}, "other_reactions": [{"equation": "[C₂H₃O₂]* + Ta(NMe₂)₅ → NMe₂* + [C₂H₃O₂]Ta(NMe₂)₄, where the inhibitor's group is in square brackets", "doubts": ["Some of these results are doubtful; see the notes after them."], "r²SCAN+rVV10": {"reaction_energy_with_the_by_product_in_the_gas_eV": -0.79}, "notes_on_the_results": {"doubts": ["Its saddle wasn't followed down to the reactants and the products.", "The surface without what leaves was built afresh from the undisturbed layer, which gave a lower form than the search's own. No path to that form was searched."]}}]}}, "comparison": {"about": "These are calculated steps on ideal slabs, and no forecast of whether or where a film grows, even where the methods agree. A rule that we built on such steps called 22 of 50 published cases of selective deposition rightly (44%), where always saying “no selectivity” gets 25. What follows comes from the same states as the rates above. The precursor's uptake is how often an empty site gains it for at least a second. Where the bound molecule stays that long, every collision is assumed to count, less any that a calculated saddle before that state turns back. Otherwise it's the collisions times the chance of its likeliest reaction that leaves its central atom there. It has a range where a product can fall back or carry that atom off, or where the whole molecule, if it ignored its neighbours, would fill most sites but leaves within a second, as the further step that uses that state up takes a second or no time. Where r²SCAN+rVV10 has a by-product leave within that second, its calculated exit is the further step, and gives no range. By our own criterion the inhibitor stays where a lone molecule takes the layer's form within 100 s at 100 Pa, and then can't return to the gas within a second. A form that loses an H to a metal, or an acidic one to a bare metallic nitride's N or a metal's adsorbed O (whose hop to the metal is assumed), stays instead unless it's over 0.2 eV uphill in free energy, with that H adsorbed or gone as H₂ at 0.1 Pa, and always where we lack the H's energy. The layer is then taken to be complete, unless heat removes one of its molecules, or takes one over the top of a scission on a metal (other than a β hydrogen's), within a second, which may only thin it, and the precursor then has no rate. Nor has it where a form that wouldn't last crosses such a top, or loses one of two fragments other than H, sooner than it returns to the gas. Otherwise, where no form stays the surface is taken to be clean, though a few molecules may still break there, and where only another form does, whose layer wasn't calculated, the precursor has no rate. A layer is full by our own cut-off on what a further molecule gains, and a missing molecule's site is as it was before the inhibitor came. Further bonds, cross-links and reactions of a molecule's leftover ligands are left out, and only a few sorts of loss were searched. A form that has given off a by-product is assumed not to return, though on a hydroxylated oxide it might, by taking a neighbouring OH's proton.", "the_inhibitor's_fate": {"Cu(111)": {"note": "These leave out a possible way of decomposing, which wasn't searched.", "r²SCAN+rVV10": ["stays", "stays", "stays"], "rev-vdW-DF2": ["stays", "stays", "stays but may not fill its layer"], "optB88-vdW": ["stays", "stays", "stays"]}, "SiO₂": {"r²SCAN+rVV10": ["is thinned by heat", "is thinned by heat", "is thinned by heat"], "rev-vdW-DF2": ["is thinned by heat", "is thinned by heat", "is thinned by heat"], "optB88-vdW": ["is thinned by heat", "is thinned by heat", "is thinned by heat"], "HSE06-D3(BJ)": ["stays", "is thinned by heat", "is thinned by heat"], "ωB97M-V": ["is thinned by heat", "is thinned by heat", "is thinned by heat"]}}, "log10_of_the_precursor's_uptake_on_Cu(111)_over_that_on_SiO₂": {"without the inhibitor": {"r²SCAN+rVV10": [0.0, 0.0, -0.2], "rev-vdW-DF2": [-0.9, -1.8, -2.3], "optB88-vdW": [0.0, -0.1, -0.5], "spread": [0.9, 1.8, 2.1]}}, "at_250_C": {"the inhibitor": "By r²SCAN+rVV10, on Cu(111) the inhibitor stays, and on SiO₂ it is thinned by heat. On Cu(111) the layer's form lasts only if the H that it loses is carried off. On Cu(111) NH₃ removes a better-held molecule of the layer in about 10^2 s (C₂H₃O₂* + NH₃ → AcOH + NH₂*, +0.9 eV). What that leaves can differ from the calculated gap. On Cu(111) the layer may decompose far sooner than calculated, by a scission that wasn't searched. On SiO₂ heat removes a better-held molecule of the layer in about 10^-3 s (C₂H₃O₂* + H* → AcOH, +1.6 eV), but that uses up the acidic H, and so only thins it. What that leaves can differ from the calculated gap. On SiO₂ NH₃ removes a better-held molecule of the layer in very roughly 10^2 s (C₂H₃O₂* + NH₃ → AcOH + NH₂*, +0.5 eV), which may only thin it, as it's crowded. What that leaves can differ from the calculated gap.", "without the inhibitor": "By r²SCAN+rVV10, on Cu(111) the precursor is taken up by reacting (Ta(NMe₂)₅ → C₁₀H₂₉N₅Ta* + H*, by C–H scission), at about 10^4 s⁻¹. On Cu(111) that holds only if the H that it loses doesn't return, which is unlikely unless it reacts further, as the step is uphill in free energy even with that H gone as H₂. On SiO₂ the precursor is taken up by reacting (O–H* + Ta(NMe₂)₅ → O–Ta(NMe₂)₄* + HNMe₂), at about 10^4 s⁻¹. Its calculated uptake is within tenfold on the two by r²SCAN+rVV10 and optB88-vdW, but at least tenfold faster on SiO₂ by rev-vdW-DF2. It's over 1 s⁻¹ on both by all 3 methods."}}}